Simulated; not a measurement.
{"formula": "K4ThMo4O16", "space_group": "I4_1/a", "property": "spin–orbit splittings at the band edges", "method": {"name": "r²SCAN with spin–orbit coupling", "program": "dft", "known_error": "In our tests on 11 semiconductors with no atom heavier than tellurium, r²SCAN's split-off energies were typically 5% under the measured ones (in Carrier and Wei, arXiv:cond-mat/0403409), while its gaps are usually too narrow, and its spin splittings have had only one test against measurement (Sakano et al., arXiv:1205.3005)."}, "notes": ["The bands, and so the gap, were made self-consistent with spin–orbit coupling, with no atom moved.", "The crystal has an inversion, which with time reversal keeps every level twofold, so no band's spins are split.", "The remaining notes are on the crystal's structure and ground state.", "In a wide-gap oxide of Ti, V, Nb, Ta, Mo or W, the gap in r²SCAN is typically 0 to 15% below the measured edge of absorption, by our tests."], "values": {"r²SCAN_gap_without_the_coupling_eV": 4.49, "r²SCAN_gap_with_the_coupling_eV": 4.47, "valence_top_at": "Γ", "conduction_bottom_at": "Γ", "valence_spin_splitting_meV": 0, "valence_spin_splitting_coefficient_α_eV_Å": 0, "conduction_spin_splitting_meV": 0, "conduction_spin_splitting_coefficient_α_eV_Å": 0}, "structure": {"origin_choice": 2, "cell": {"a": 11.659, "c": 13.061}, "sites": [["K", "16f", 0.097, 0.0121, 0.3563], ["Th", "4a", 0, 0.25, 0.125], ["Mo", "16f", 0.0904, 0.0712, 0.8846], ["O", "16f", 0.0344, 0.4033, 0.8161], ["O", "16f", 0.0705, 0.3572, 0.2682], ["O", "16f", 0.0899, 0.4275, 0.0632], ["O", "16f", 0.1588, 0.4565, 0.448]], "relaxed_in": "r²SCAN", "starting_structure": "a measured one from the Crystallography Open Database"}, "ground_state": {"method": "r²SCAN", "program": "dft", "energy_above_hull_meV_per_atom": 0, "magnetic_order": "none"}, "notes_on_the_results": {"notes": ["Without the coupling, neither edge is a threefold level that lies clear of the other bands, so no split-off energy is given."]}, "run_times": {"this_property": ["r²SCAN+SOC single point with band energies (50 atoms, 16 k-points, with a search for the band edges over many further k-points): 50 s on 16 vCPUs (AMD EPYC)."]}}